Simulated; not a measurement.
{"formula": "Ca2Br3Cl", "space_group": "P-3m1", "property": "spin–orbit splittings at the band edges", "method": {"name": "r²SCAN with spin–orbit coupling", "program": "dft", "known_error": "In our tests on 11 semiconductors with no atom heavier than tellurium, r²SCAN's split-off energies were typically 5% under the measured ones (in Carrier and Wei, arXiv:cond-mat/0403409), while its gaps are usually too narrow, and its spin splittings have had only one test against measurement (Sakano et al., arXiv:1205.3005)."}, "notes": ["The bands, and so the gap, were made self-consistent with spin–orbit coupling, with no atom moved.", "The crystal has an inversion, which with time reversal keeps every level twofold, so no band's spins are split.", "The remaining notes are on the crystal's structure and ground state.", "The gap of a halide in r²SCAN+rVV10 is typically 25 to 35% too narrow, by our tests."], "caution": "Some of these results are doubtful; see the notes after them.", "structure": {"cell": {"a": 8.359, "c": 6.191}, "sites": [["Ca", "1a", 0, 0, 0], ["Ca", "3e", 0.5, 0, 0], ["Br", "6i", 0.1664, 0.8336, 0.2561], ["Cl", "2d", "1/3", "2/3", 0.7841]], "relaxed_in": "r²SCAN+rVV10", "starting_structure": "a calculated one from the Alexandria database"}, "values": {"r²SCAN_gap_without_the_coupling_eV": 5.13, "r²SCAN_gap_with_the_coupling_eV": 5.05, "valence_top_at": "Γ", "conduction_bottom_at": "Γ", "valence_spin_splitting_meV": 0, "valence_spin_splitting_coefficient_α_eV_Å": 0, "conduction_spin_splitting_meV": 0, "conduction_spin_splitting_coefficient_α_eV_Å": 0}, "ground_state": {"method": "r²SCAN+rVV10", "program": "dft", "energy_above_hull_meV_per_atom": 12, "magnetic_order": "none"}, "notes_on_the_results": {"notes": ["Without the coupling, the valence edge at Γ has three levels within 362 meV. With it, the second pair of levels there lies 288 meV lower than the first, and the third 682 meV lower. The closest fit to one threefold level has a split-off energy of 470 meV. That doesn't count as a value, since levels so far apart may be unrelated, and fit by chance.", "Without the coupling, the conduction edge at Γ has three levels within 54 meV. With it, the second pair of levels there lies under 1 meV higher than the first, and the third 54 meV higher. The closest fit to one threefold level has a split-off energy of under 1 meV. That doesn't count as a value, since unrelated levels can fit so small an energy by chance."]}, "run_times": {"this_property": ["r²SCAN single point, 2 runs (12 atoms): 8 s (36 k-points) and 17 s (150 k-points) on 4 vCPUs (Intel Xeon).", "r²SCAN single point with band energies (12 atoms, 36 k-points, bands at 57 k-points): 10 s on 16 vCPUs (Intel Xeon).", "r²SCAN single point with band energies (12 atoms, 36 k-points, bands at 4 k-points): 8 s on 4 vCPUs (Intel Xeon).", "r²SCAN+SOC single point with band energies (12 atoms, 36 k-points, with a search for the band edges over many further k-points): 14 s on 16 vCPUs (Intel Xeon).", "Together these used 8.6 vCPU-minutes."]}}